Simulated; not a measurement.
{"formula": "Ca2Al2SiO7", "space_group": "P-42_1m", "property": "dielectric response", "method": {"name": "r²SCAN perturbation theory, at 0 K", "program": "dft", "known_error": "In our tests against measurements, in r²SCAN, electronic permittivities of main-group and closed-shell compounds were typically 4% too high (65 crystals), and static ones under 20 were 4% off (85, mostly measured at room temperature)."}, "notes": ["The indices and the reflectance, at normal incidence, hold well below the gap and above the vibrations, and the polarisability is by Clausius and Mossotti's relation. A single permittivity is a mean over directions, and the single index and the reflectance follow from the mean electronic permittivity. The principal indices are listed lowest first, and the birefringence is their spread.", "Tensors have x along a and y in the plane of a and b, and a Born tensor is that of the atom at its site's listed position, with a row for each direction of the field. An element's sites are numbered in the structure's order.", "The listed frequencies are harmonic, at Γ and transverse, with each degenerate set given once. Stability away from Γ wasn't calculated.", "The static permittivity is for a cell that keeps its shape, so it leaves out any part from a piezoelectric strain.", "The remaining notes are on the crystal's structure and ground state.", "A real form can lie above another if it is made at high pressure or temperature. DFT can also misrank two forms, as r²SCAN puts rutile above anatase, and hcp Co above bcc.", "The gap in r²SCAN is typically 20 to 30% too narrow, by our tests."], "values": {"static_permittivity": 8.79, "electronic_permittivity": 2.85, "ionic_permittivity": 5.94, "refractive_index": 1.69, "principal_refractive_indices": [1.674, 1.697, 1.697], "birefringence": 0.023, "reflectance_below_the_gap": 0.066, "electronic_polarisability_Å3_per_formula_unit": 13.5, "static_permittivity_tensor": [[9.86, 0, 0], [0, 9.86, 0], [0, 0, 6.66]], "electronic_permittivity_tensor": [[2.88, 0, 0], [0, 2.88, 0], [0, 0, 2.8]], "born_charges_e": [{"site": "Ca", "mean": 2.4, "tensor": [[2.39, 0.21, 0.02], [0.21, 2.39, 0.02], [-0.01, -0.01, 2.42]]}, {"site": "Al", "mean": 2.48, "tensor": [[2.51, -0.09, -0.03], [-0.09, 2.51, -0.03], [0.04, 0.04, 2.42]]}, {"site": "Si", "mean": 3.12, "tensor": [[3.4, 0.01, 0], [-0.01, 3.4, 0], [0, 0, 2.56]]}, {"site": "O1", "mean": -1.89, "tensor": [[-1.88, 0.29, 0], [0.29, -1.88, 0], [0, 0, -1.91]]}, {"site": "O2", "mean": -1.9, "tensor": [[-1.84, -0.13, 0.01], [-0.13, -1.84, 0.01], [0.01, 0.01, -2.02]]}, {"site": "O3", "mean": -1.8, "tensor": [[-1.68, -0.28, 0.25], [-0.27, -2.14, 0.15], [0.22, 0.19, -1.58]]}], "infrared_active_frequencies_cm-1": [109, 147, 185, 209, 223, 227, 251, 275, 283, 297, 306, 345, 346, 373, 381, 472, 493, 536, 604, 631, 663, 730, 793, 821, 879, 928, 964, 1011], "permittivity_that_each_adds": [0.17, 1.26, 0.69, 0.0, 0.65, 0.06, 0.32, 0.01, 0.09, 0.56, 0.32, 0.01, 0.23, 0.66, 0.01, 0.07, 0.0, 0.03, 0.14, 0.03, 0.04, 0.01, 0.02, 0.19, 0.07, 0.23, 0.05, 0.0], "other_optical_frequencies_cm-1": [99, 111, 183, 188, 190, 231, 246, 250, 271, 276, 299, 354, 404, 415, 426, 606, 617, 642, 702, 812, 904, 921, 922], "highest_polar_longitudinal_frequency_cm-1": 1014}, "measured": ["Measured: refractive index 1.669 (gehlenite, at 589 nm).", "Measured: size of the birefringence 0.011 (gehlenite).", "Measured: size of the birefringence 0.011 (gehlenite, at 589 nm, approximate value).", "Measured: static permittivity 8.2 (gehlenite, 298 K, at 1 MHz)."], "structure": {"cell": {"a": 7.605, "c": 5.121}, "sites": [["Ca", "4e", 0.1555, 0.6555, 0.4847], ["Al", "4e", 0.3556, 0.8556, 0.0262], ["Si", "2a", 0, 0, 0], ["O", "2c", 0, 0.5, 0.822], ["O", "4e", 0.3549, 0.8549, 0.6915], ["O", "8f", 0.0932, 0.151, 0.8213]], "relaxed_in": "r²SCAN", "starting_structure": "a calculated one from the Alexandria database"}, "ground_state": {"method": "r²SCAN", "program": "dft", "energy_above_hull_meV_per_atom": 23, "magnetic_order": "none"}, "notes_on_the_results": {"notes": ["Of the 5.94 that the ions add to the mean permittivity, 1.26 comes from the vibration at 147 cm⁻¹ (kinetic energy 57% Ca and 28% O), 0.70 from that at 185 cm⁻¹ (36% Ca, 34% O and 27% Al) and 0.66 from that at 373 cm⁻¹ (71% O, 17% Al and 11% Si). The lowest vibration that adds 0.1 or more is at 109 cm⁻¹ (64% O and 23% Ca), and adds 0.17. The polar vibrations' mean frequency, weighted by what each adds and taken over inverse squares, is 212 cm⁻¹.", "The lowest optical vibration's kinetic energy is 86% Ca, and the highest one's 64% O and 32% Si.", "The remaining notes are on the crystal's structure and ground state.", "The crystal lies 23 meV per atom above another structure of this formula, one from the Materials Project in space group P2_1."]}, "run_times": {"this_property": ["r²SCAN DFPT Γ-point phonons, permittivity and Born charges with their ground state (24 atoms, 45 k-points, further k-points of its own for the field's response): 85 s on 16 vCPUs (Intel Xeon)."]}}